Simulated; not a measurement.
{"property": "adsorption energy", "adsorbate": "O3", "adsorbate_name": "ozone", "adsorbate_formula": "O3", "surface": "bare rutile TiO₂(110)", "series": ["Adsorption of oxidants on bare rutile TiO₂(110), changing the oxidant", "Adsorption of O3 on the bare (110) faces of rutile oxides, changing the metal", "Adsorption of O3 on bare TiO₂ and SrTiO₃, changing the form and face", "Adsorption of O3 on rutile TiO₂(110), changing how the surface is ended"], "definition": "The energy of the slab with one adsorbate, less those of the relaxed clean slab and the free adsorbate, so that a negative one means binding. It has no zero-point, thermal or spin–orbit term.", "method": "Plane-wave PAW DFT, with a dipole correction and Gaussian smearing of 0.01 eV, extrapolated to none. r²SCAN+rVV10 relaxed the slabs at a cutoff of 570 eV with a shifted 2×2 mesh. rev-vdW-DF2, RPBE-D3 and HSE06-D3 are self-consistent single points on those structures, at 510 eV. D3 is the dftd3 library's, with zero damping for RPBE and Becke–Johnson damping for HSE06. The free adsorbate is in a box, at Γ. The DFT code's cutoffs are the middle of a smooth edge, and its single points have its search for lower electronic states. The slab's runs have no spin, and that with the adsorbate was tested for a magnetic state. This state may have a partly filled band, so it and the clean slab also had single points with a shifted 4×4 mesh. Those move its energy in r²SCAN+rVV10 only by 0.00 eV, and the first mesh's values are kept.", "slab": "The slab was cut from the bulk crystal, with 3 trilayers, of which the lowest is held. Its back has split water, which stands in for the crystal below. Its cell has 78 O, 12 H and 36 Ti, and one adsorbate on one side, which is 0.87 per nm².", "search": "The learned potential PET-MAD with D3 proposed poses from 80 starts and 24 further moves. DFT took a few steps in 4 trials, and went on to relax 2. The search was for the whole molecule, and didn't look for its reactions, whose products may lie much lower. Starts were put in contact, so a barrier may lie between the gas and a structure here.", "known_errors": "Against 25 measured energies of small molecules on bare MgO, TiO₂ and ZnO, r²SCAN+rVV10 passed our check. It missed them by 0.12 eV on average (20% of their mean), always binding too strongly, and changes between like cases by 0.08 eV (23%). The other methods' errors in the energies were 9% in rev-vdW-DF2, 17% in RPBE-D3, 24% in HSE06-D3 and 19% in ωB97M-V. In 76 adsorptions of molecules on silicon and, less often, its oxide and nitride, mostly weak ones, the mean differences from our values corrected to CCSD(T) were 8% (0.05 eV) for r²SCAN+rVV10, 10% for rev-vdW-DF2, 12% for ωB97M-V, 15% for RPBE-D3 and 17% for HSE06-D3. In 70 random cases, two searches that were at least as thorough as this one differed by over 0.05 eV in five (by up to 1.2 eV, or about 50%), and in a sixth only one of them found a minimum with the molecule whole. So a lower structure is missed in a few per cent or more. In 25 cases, 1.3 to 2 times the area moved the energy by 0.02 eV on average (1%), and 0.19 at most. In 27 cases on nine crystalline faces, a slab half as thick again moved it by 0.01 eV on average (1%) and 0.08 at most, but on rutile TiO₂(110) the thickness moved it by up to 0.3 eV (12%).", "notes": ["Binding on this face swings with the number of layers. On the bare slab, split water is bound about 0.1 eV (8%) more strongly than the mean for six and seven layers, and NH₃ within 2% of it. The slab's highest filled level lies in its lower half, about 0.3 eV inside the upper half's gap."], "doubts": ["Some of these results are doubtful; see the notes after them."], "adsorption_energy_eV": {"r²SCAN+rVV10": -0.9, "rev-vdW-DF2": -0.75, "RPBE-D3": -0.4, "HSE06-D3": -0.45}, "agreement": "The 4 functionals agree on the sign. They span 0.50 eV, or 56% of r²SCAN+rVV10's value.", "log10_of_the_desorption_rate_per_s": {"about": "Only an estimate, which takes the binding energy for the barrier. Its prefactor of 1e16 per second is assumed, and could be off by two or three powers of ten. Each 0.1 eV of error in the energy is about another, and r²SCAN+rVV10 mostly binds too strongly, so the true rate is probably higher, and may lie outside the range. A reaction may come first.", "150 °C": {"r²SCAN+rVV10": 5, "range_over_the_functionals": [5, 11]}, "300 °C": {"r²SCAN+rVV10": 8, "range_over_the_functionals": [8, 12]}}, "in_r²SCAN+rVV10": {"geometry": {"about": "A bond here is a distance within 0.4 Å of the sum of two covalent radii, or 0.3 Å with H.", "binding": "2 of its O are each bonded to 1 Ti of the surface.", "bonds_to_the_surface": {"adsorbate O (which had bonds to 1 O) to surface Ti (which had bonds to 5 O)": {"ang": [2.27, 2.27], "bond_index_ICOBI": [0.22, 0.22]}}, "height_of_its_lowest_O_over_the_outermost_O_ang": 0.85, "its_most_changed_bonds_free_and_adsorbed_ang": {"O–O": [[1.257, 1.279], [1.257, 1.279]]}, "largest_move_in_the_slab_but_for_H_ang": {"O": 0.13}, "shortest_distance_to_its_periodic_images_ang": 9.28}, "parts_of_the_energy_eV": {"straining_the_slab": 0.17, "straining_the_adsorbate": 0.04, "joining_the_two_in_those_shapes": -1.11}, "rVV10's_term_within_the_whole_eV": -0.25, "bader_charges_e": {"net_on_the_adsorbate's_atoms": -0.16, "at_its_closest_bonds_before_and_after": {"adsorbate O (which had bonds to 1 O)": [-0.12, -0.21], "surface Ti (which had bonds to 5 O)": [2.33, 2.35]}}, "dipole_of_the_free_adsorbate_debye": 0.65, "shift_of_the_vacuum_level_on_adsorption_eV": -0.24, "vibrations": {"about": "Harmonic and unscaled. The slab is fixed but for atoms bonded to the adsorbate (unless 6.5 or more times as heavy as their partner), so some modes are partly the slab's. The zero-point change is with all of it fixed. The adsorbed list has only modes with over 12% of their kinetic energy on the adsorbate. Modes against the surface are rough, and those under 100 cm⁻¹ aren't listed.", "free_per_cm": [1244, 1152, 749], "adsorbed_per_cm": [1118, 1030, 708, 371, 330, 302, 293, 284, 180, 154], "change_of_zero_point_energy_on_adsorption_eV": 0.05}, "other_relaxed_structures": [{"binding": "1 of its O is bonded to 1 Ti of the surface.", "closest_bonds": ["adsorbate O (which had bonds to 1 O) to surface Ti (which had bonds to 5 O), 2.27 Å"], "energy_from_the_same_zero_eV": -0.67}], "structure": {"about": "In Å, from the slab's nearest atom, with z along the outward normal.", "cell_ang": [[10.972, 0.0, 0.0], [3.312, 10.46, 0.0], [0.0, 0.0, 27.0]], "adsorbate": ["O 2.09 1.52 2.24", "O 1.20 0.86 2.88", "O 0.30 0.21 2.24"], "nearest_atoms_of_the_slab": ["Ti 0.00 0.00 0.00", "Ti 2.38 1.74 0.00", "O 0.45 1.88 0.15", "O 1.93 -0.14 0.14", "O 4.30 1.63 0.26", "O 2.86 3.60 0.27", "O -1.92 0.10 0.27", "O -0.48 -1.87 0.26", "O 1.90 -2.59 1.39", "O 4.27 -0.85 1.39", "O -1.90 2.60 1.39", "O 0.47 4.33 1.39"]}}, "orbital_levels_from_the_vacuum_eV": {"about": "A thin slab's edges differ from a thick crystal's, and may be those of either face. An empty level within 1.2 eV of the vacuum is left out.", "r²SCAN+rVV10": {"clean_slab_over_the_whole_zone": {"highest_filled": -7.53, "lowest_empty": -5.3}, "free_adsorbate": {"highest_filled": -8.2, "lowest_empty": -6.0}, "clean_slab_on_the_mesh": {"highest_filled": -7.59, "lowest_empty": -5.22}, "with_the_adsorbate_on_the_mesh": {"highest_filled": -7.36, "lowest_empty": -7.16, "shares_of_those_on_the_adsorbate": [0.03, 0.85]}}, "HSE06": {"clean_slab_over_the_whole_zone": {"highest_filled": -8.26, "lowest_empty": -4.88}, "free_adsorbate": {"highest_filled": -9.38, "lowest_empty": -5.45}, "clean_slab_on_the_mesh": {"highest_filled": -8.33, "lowest_empty": -4.82}, "with_the_adsorbate_on_the_mesh": {"highest_filled": -7.89, "lowest_empty": -7.09, "shares_of_those_on_the_adsorbate": [0.0, 0.9]}}}, "notes_on_the_results": {"doubts": ["With the adsorbate the slab has little or no gap in r²SCAN+rVV10, so the energy may depend more than usual on the cell, the mesh and the functional."]}, "runs_below": "They are those on the slab with its adsorbate, and any that ran out of memory. The references' had like inputs, and are left out with their warnings. The first steps were stopped after six on purpose, which the DFT code can call a failure.", "run_times": ["search for poses with the learned potential PET-MAD-S 1.6.0 and D3 (129 atoms): 1,607 s on 16 vCPUs (AMD EPYC).", "r²SCAN+rVV10 first steps from several poses in the DFT code (129 atoms): 1,451 s on 8 vCPUs (Intel Xeon).", "r²SCAN+rVV10 relaxation (129 atoms): 226 s on 8 vCPUs (AMD EPYC).", "r²SCAN+rVV10 forces at displaced structures, for vibrations, in the DFT code (129 atoms): 2,279 s on 8 vCPUs (AMD EPYC).", "r²SCAN+rVV10 single point, 3 runs (129 atoms): 559 to 1,201 s each on 16 vCPUs (AMD EPYC, Intel Xeon).", "rev-vdW-DF2 and RPBE single points (129 atoms): 129 s on 8 vCPUs (AMD EPYC).", "HSE06 single point (129 atoms): 25 s on one H200."]}